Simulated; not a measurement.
{"formula": "Nb3Si2", "space_group": "P4/mbm", "property": "relaxed structure and formation energy", "method": {"name": "r²SCAN", "program": "dft", "known_error": "On alloys and other crystals with few anions or none in our tests, it missed measured formation enthalpies by 0.05 eV per atom and volumes by 1.5% on average."}, "notes": ["A learned potential took the relaxation's first steps, and DFT finished it. No distortion of lower symmetry was looked for, except any that an order of spins or orbitals brings, so the crystal may be unstable against one.", "The hull is built from a list of measured and predicted phases of these elements, in the same method. Most of those were relaxed by a learned potential and then loosely by DFT, which in a few left the potential's cell as it was.", "In our tests the cohesive energies of 22 transition metals missed by 0.4 eV per atom on average, and a compound carries its elements' errors in proportion.", "The states at the Fermi level are averaged over about 0.1 eV.", "A label such as Nb1 counts that element's sites, in the structure's order.", "The formation energy is relative to bcc Nb and diamond Si.", "Our list of phases has no other structure of this formula, so none was compared."], "values": {"formation_energy_eV_per_atom": -0.704, "energy_above_hull_meV_per_atom": 16, "cohesive_energy_eV_per_atom": 6.43, "band_gap_eV": 0.0, "states_at_fermi_level_per_eV_per_atom": 0.66, "unenhanced_sommerfeld_coefficient_mJ_per_K2_per_mol_of_atoms": 1.55, "density_g_per_cm3": 7.01, "volume_Å3_per_atom": 15.87, "magnetic_order": "none", "dimensions_of_bonding": 3, "is_polar": false, "nearest_neighbours_Å": {"Si–Si": 2.42, "Nb–Si": 2.59}, "neighbours": {"Nb1": "4 Si at 2.65 Å and 10 Nb (8 at 3.05 and 2 at 3.50 Å)", "Nb2": "6 Si (2 at 2.59 and 4 at 2.68 Å) and 11 Nb at 3.05 to 3.53 Å", "Si": "1 Si at 2.42 Å and 8 Nb (2 at 2.59, 2 at 2.65 and 4 at 2.68 Å)"}, "lowest_mixture_of_other_formulas": [{"formula": "Nb5Si3", "space_group": "I4/mcm", "share_of_atoms": 0.914, "formation_energy_eV_per_atom": -0.738, "structure_is_from": "the Materials Project"}, {"formula": "NbSi2", "space_group": "P6_422", "share_of_atoms": 0.086, "formation_energy_eV_per_atom": -0.535, "structure_is_from": "the Materials Project"}], "energy_above_that_mixture_meV_per_atom": 16}, "structure": {"cell": {"a": 6.732, "c": 3.503}, "sites": [["Nb", "2a", 0, 0, 0], ["Nb", "4h", 0.1718, 0.6718, 0.5], ["Si", "4g", 0.3729, 0.8729, 0]], "relaxed_in": "r²SCAN", "before_relaxation": {"source": "a calculated one from the Materials Project", "space_group": "P4/mbm", "cell": {"a": 6.746, "c": 3.521}, "sites": [["Nb", "2a", 0, 0, 0], ["Nb", "4h", 0.1715, 0.6715, 0.5], ["Si", "4g", 0.3727, 0.8727, 0]]}}, "notes_on_the_results": {"notes": ["The relaxed crystal is itself among the listed phases, one from the Materials Project, and the Materials Project or the COD lists a sample in its space group.", "No lower state came from starting with parallel or opposed spins."]}, "run_times": {"relaxation_and_ground_state": ["r²SCAN single point, 9 runs: from 3 s (10 atoms, 192 k-points, light settings) to 41 s (20 atoms, 96 k-points, spin-polarised, light settings) on 4 vCPUs, summing to 2.8 min.", "r²SCAN single point, 2 runs (20 atoms, 96 k-points, spin-polarised, light settings): 10 to 25 s each on 16 vCPUs.", "r²SCAN relaxation (10 atoms, 224 k-points, 7 steps): 32 s on 4 vCPUs (AMD EPYC).", "r²SCAN single point with band energies (10 atoms, 256 k-points, bands at 158 k-points): 9 s on 16 vCPUs (Intel Xeon).", "Together these used 25 vCPU-minutes."]}}